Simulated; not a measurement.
{"formula": "CaCu3Mn3TiO12", "space_group": "Im-3", "property": "random alloy", "of": {"alloy": "CaCu3(Mn1-xTix)4O12", "x": 0.25}, "method": {"name": "r²SCAN+U (U = 1.7 eV on Mn and 1.4 eV on Ti) on a special quasirandom cell of 80 atoms, at 0 K and without the entropy of mixing; the gap is HSE06's without spin–orbit coupling, from that cell's highest filled level to its lowest empty one", "program": "The DFT code, and icet 4.0 for the arrangement", "known_error": "In our tests on 44 magnetic insulators of 3d metals, HSE06 missed the measured gap, mostly an edge of absorption, by 0.7 eV on average, and was usually too wide."}, "notes": ["The gap is that of one small arrangement, whose outermost levels may lie on a few atoms, so it can differ in a larger cell.", "In our tests two codes' mixing energies differed by up to 1.3 meV per atom, which here would be 0.03 eV in the interaction parameter.", "HSE06 can hold up the moments of an open d shell, and open a false gap in a compound that is really a metal, or make a real gap far too wide.", "r²SCAN+U can choose the wrong magnetic order for an end member, or give one to a crystal that really has none.", "The cell holds only 4 Ti atoms, so it is a rough stand-in for a random alloy.", "The distances are means over each shared site's 6 nearest atoms.", "The TiO₂ on the hull lies 8 meV per atom below its usual form, which is in space group P4_2/mnm (COD 9001681).", "r²SCAN binds monovalent Cu in oxides too weakly against divalent Cu and the metal, by about 0.1 eV for each Cu atom in our test against measurement. So it makes Cu₂O unstable against CuO and Cu, though the real one is stable."], "structure": {"cell": {"a": 7.248}, "sites": [["Ca", "2a", 0, 0, 0], ["Cu", "6b", 0, 0.5, 0.5], [{"Mn": 0.75, "Ti": 0.25}, "8c", 0.25, 0.25, 0.25], ["O", "24g", 0, 0.1807, 0.3023]], "relaxed_in": "r²SCAN+U", "starting_structure": "one between the relaxed CaCu3Mn4O12 and CaCu3Ti4O12, both begun in the structure of CaCu3Mn4O12, which is a measured one from the Crystallography Open Database"}, "values": {"band_gap_eV": 1.45, "mixing_energy_meV_per_atom": -1.3, "interaction_parameter_eV_per_shared_site": -0.034, "formation_energy_eV_per_atom": -1.948, "net_spin_moment_μB_per_atom": 0.3, "mean_sizes_of_spin_moments_in_atomic_spheres_μB": {"Cu": 0.64, "Mn": 2.56, "O": 0.07}, "density_g_per_cm3": 5.54, "volume_Å3_per_atom": 9.52, "volume_above_vegards_law_percent": 0.0, "mean_nearest_neighbour_distances_Å": {"Mn–O": 1.91, "Ti–O": 1.95}}, "ground_state": {"method": "r²SCAN+U", "program": "dft", "energy_above_hull_meV_per_atom": 4}, "notes_on_the_results": {"notes": ["Among measured and predicted phases the hull is of Ca2Mn3O8 (C2/m), CuO (C2/c), MnO2 (P4_2/mnm) and TiO2 (I4_1/amd), and lies 5 meV per atom below the end members in this structure, from which the mixing energy is taken.", "The cell's spins were started in the ferrimagnetic order that was found for CaCu3Mn4O12, with its ions' orbitals filled as in the end members. Another cell, which was started in CaCu3Ti4O12's order, gave a mixing energy of 8.3 meV per atom, at x = 0.25. No other start was tried, so a lower state may exist, and a real alloy's spins may be disordered. The mixing energy is taken from each end member's own lowest state, which for CaCu3Ti4O12 is antiferromagnetic.", "Of its spins, 12 of the 12 on Cu ended against the net moment, and none had turned over.", "The structure is the supercell's average, in CaCu3Mn4O12's symmetry, and the atoms lie up to 0.07 Å from its sites. A learned potential took the relaxation's first steps, and DFT finished it.", "The formation energy is relative to fcc Ca, fcc Cu, Mn's fitted energy, Ti's fitted energy and O₂'s fitted energy."]}, "run_times": {"this_property": ["r²SCAN+U single point, 13 runs (20 atoms): from 7 s (3×3×3 k-mesh, spin-polarised, light settings) to 49 s (4×4×4 k-mesh, spin-polarised) on 4 vCPUs (AMD EPYC), summing to 4.6 min.", "r²SCAN+U single point, 14 runs (spin-polarised): from 12 s (20 atoms, 6×6×6 k-mesh, light settings) to 51 s (40 atoms, 108 k-points, light settings) on 16 vCPUs (AMD EPYC), summing to 5.8 min.", "r²SCAN+U search for the lowest filling of the orbitals, 2 runs (20 atoms, 3×3×3 k-mesh, spin-polarised, light settings): 10 to 21 s each on 4 vCPUs (AMD EPYC).", "r²SCAN+U relaxation, 3 runs (spin-polarised): from 15 s (20 atoms, 6×6×6 k-mesh, 6 steps) to 50 s (40 atoms, 54 k-points, 8 steps) on 16 vCPUs (AMD EPYC), summing to 84 s.", "r²SCAN+U single point, 2 runs (20 atoms, 3×3×3 k-mesh, spin-polarised, light settings): 15 to 16 s each on 4 vCPUs (AMD EPYC).", "r²SCAN+U single point with band energies, 3 runs (20 atoms, 8×8×8 k-mesh, spin-polarised): from 11 s (bands at 14 k-points) to 17 s (bands at 91 k-points) on 16 vCPUs (AMD EPYC), summing to 41 s.", "The learned potential PET-MAD, first guess at the structure, which DFT may not use (20 atoms): 12 s on 4 vCPUs (AMD EPYC).", "r²SCAN+U single point, 5 runs (20 atoms): from 8 s (5×5×5 k-mesh, light settings) to 22 s (6×6×6 k-mesh, spin-polarised) on 4 vCPUs (AMD EPYC), summing to 70 s.", "r²SCAN+U single point, 6 runs (spin-polarised): from 8 s (20 atoms, 5×5×5 k-mesh, light settings) to 15 min (80 atoms, 5×5×5 k-mesh) on 16 vCPUs (AMD EPYC), summing to 27 min.", "r²SCAN+U relaxation, 3 runs (spin-polarised): from 12 s (20 atoms, 5×5×5 k-mesh, 5 steps) to 11 min (80 atoms, 60 k-points, 6 steps) on 16 vCPUs (AMD EPYC), summing to 19 min.", "r²SCAN+U single point with band energies, 5 runs (spin-polarised): from 25 s (40 atoms, 108 k-points, bands at 10 k-points) to 16 min (80 atoms, 5×5×5 k-mesh, bands at 78 k-points) on 16 vCPUs (AMD EPYC), summing to 45 min.", "The learned potential PET-OMat, relaxations of the shaken end members, with the choice of their supercell, 2 runs (80 atoms): 29 to 34 s each on 4 vCPUs (AMD EPYC).", "icet and the learned potential PET-OMat, search for a special quasirandom structure, and its relaxation to start DFT from, 2 runs (80 atoms): 35 to 41 s each on 4 vCPUs (AMD EPYC).", "HSE06 single point with band energies (80 atoms, 8 k-points, bands at 2 k-points, spin-polarised): 4.7 min on 32 vCPUs (AMD EPYC).", "Together these used 29 vCPU-hours.", "Its runs, timed or not, include those on its pure end members."]}}